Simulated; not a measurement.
{"material": "amorphous Hf₀.₇Ta₀.₃O₂.₁₅ on Si", "family": "amorphous insulators on silicon, germanium and other cubic channels", "design": {"channel": "Si", "host": "Hf", "guest": "Ta", "share": 0.3, "nitrogen": 0}, "what": "band alignment of amorphous Hf₀.₇Ta₀.₃O₂.₁₅ and Si(001), as the mean of 10 stacks", "method": "A stack is periodic, with two abrupt interfaces on Si(001), and has no native oxide, interlayer, hydrogen or fixed charge. The insulator has just enough extra anions to take the electrons of the faces' cut bonds. The insulator was melted and quenched between the faces by the learned potential PET-MAD, with every mass set to 25 u, under restraints that keep the channel whole, its back bonds free of anions, the anions apart and the film unpolarised. Then r²SCAN relaxed it for up to about eight steps at one k-point, with the channel's inner planes held, and lined up the two sides by the potentials at their atoms. The insulator's edges are medians over 6 cells of the glass alone, which PET-MAD quenched and r²SCAN relaxed. They are from PBE0 with 1/ε∞ of exact exchange, in one snapshot of PET-MAD's zero-point and 300 K vibrations. The channel's edges are HSE06's at r²SCAN's lattice, with the valence edge raised as spin–orbit coupling raises r²SCAN's. The code is our DFT code, but for the channel's lattice and spin–orbit shift and the glass's ε∞, which are VASP's. The optical permittivity is from r²SCAN in VASP.", "check_against_measurements": {"summary": "This method failed its check, against internal photoemission from one group on 12 channels and photoemission from seven groups on silicon. Between channels, a change in the insulator's conduction edge over the channel's valence edge was 0.68 eV off (root mean square), where 0.5 was allowed and predicting no change gives 0.70. A change of insulator was 0.69 eV off for electrons, against 0.64, and 0.87 for holes, against 0.92. Without silica, both were about twice as far off as predicting no change. Against internal photoemission, the conduction edges of insulators other than silica lay 0.5 eV too low on silicon, on average, and 0.5 eV too high on germanium. Barriers for holes were 0.7 eV too high on average, and Al₂O₃'s and HfO₂'s on silicon 0.9 to 2.3 eV too high. Nine of the alloy channels weren't compared, SiGe among them. The channel's gap, which the barrier for electrons subtracts, is unchecked, as are the density, the permittivity and the bonds.", "properties": {}}, "caveats": ["The potential feels no long-range field, and it sets where the ions near the interface end up, and so the interface's dipole. Melting eight pairs again in r²SCAN moved their mean barriers by up to 0.7 eV, and the standard errors leave that out.", "A stack has a gap if r²SCAN gives it over 0.3 eV at its one k-point. The others are averaged in, and the mean is unsound if they are the majority.", "By our own rule, a cell is partly crystallised if its cations' strongest Bragg peak is over half a perfect crystal's. Glassy ones have 0.15 to 0.4 of it, and some lie between.", "The hybrid's gaps of these glasses can miss those of real films by about 2 eV either way. Silica's is 9.9 eV against a measured 8.9 (Afanas'ev and Stesmans, 2000)."], "against_photoemission": "This very pair wasn't compared. In the check's HfO₂ on Si, the insulator's conduction edge over the channel's valence edge is 0.65 eV below the median of 3 series of measurements (whose values span 0.1 eV), and the barrier for holes is 1.12 eV above the median of 6 series of measurements (whose values span 0.6 eV). In the check's Hf₀.₇Si₀.₃O₂ on Si, the insulator's conduction edge over the channel's valence edge is 0.37 eV below the median of 2 series of measurements (whose values span 0.5 eV), and the barrier for holes is 1.20 eV above the median of 2 series of measurements (whose values span 0.6 eV). In the check's Hf₀.₉Si₀.₁O₂ on Si, the insulator's conduction edge over the channel's valence edge is 0.25 eV below one group's measured value, and the barrier for holes is 0.63 eV above one group's measured value. This design may miss by another amount.", "percent_of_stacks_with_a_gap": 100.0, "channel_gap_ev": 1.117, "values": {"electron_barrier_ev": 1.02, "hole_barrier_ev": 3.621, "insulator_gap_ev": 5.758, "density_g_cm3": 8.324, "optical_permittivity": 4.123}, "standard_errors_of_sampling": {"electron_barrier_ev": 0.115, "hole_barrier_ev": 0.095, "insulator_gap_ev": 0.126, "density_g_cm3": 0.115, "optical_permittivity": 0.044}, "standard_deviation_between_stacks_ev": 0.218, "with_the_glass_edges_from": {"r2scan": {"electron_barrier_ev": 0.424, "hole_barrier_ev": 2.754}, "hse06": {"electron_barrier_ev": 0.834, "hole_barrier_ev": 3.451}, "dielectric_dependent_pbe0_at_rest": {"electron_barrier_ev": 1.197, "hole_barrier_ev": 3.792}}, "partly_crystallised_but_counted_with_the_rest": {"stacks": "0 of 10", "cells_of_the_glass": "0 of 6"}, "definitions": "The barrier for holes is the channel's valence edge less the insulator's, and that for electrons is the insulator's conduction edge less the channel's. By our own rule, the glass's valence edge passes over one filled level for every 20 anions, which in oxides usually puts it 0.2 to 0.7 eV under the highest, and with nitrogen can put it further. Its conduction edge passes over up to as many empty levels that are spread over fewer than ten atoms.", "run_times": ["r²SCAN and HSE06 on the channel's crystal in our DFT code (8 atoms): 26 s on 16 vCPUs (Intel Xeon).", "melt, quench and vibrations of the glass with PET-MAD, 6 runs (104 atoms): 1,465 to 3,469 s each on 4 vCPUs (AMD EPYC, Intel Xeon).", "r²SCAN relaxation of the glass in our DFT code, 6 runs (104 atoms): 164 to 480 s each on 16 vCPUs (AMD EPYC).", "levels of the glass in our DFT code, once with HSE06 and twice with dielectric-dependent PBE0, 6 runs (104 atoms): 425 to 805 s each on 16 vCPUs (AMD EPYC, Intel Xeon).", "melt and quench of the insulator on the channel with PET-MAD, 10 runs (211 atoms): 622 to 1,787 s each on 16 vCPUs (AMD EPYC, Intel Xeon).", "r²SCAN relaxation of the stack in our DFT code, 10 runs (211 atoms): 132 to 311 s each on 16 vCPUs (AMD EPYC, Intel Xeon)."]}